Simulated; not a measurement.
{"formula": "Ba4MgSi2N6", "space_group": "Fddd", "property": "lattice thermal conductivity", "of": {"temperature_K": 600}, "method": {"name": "the phonons' Boltzmann equation with three-phonon, four-phonon and isotope scattering, and wave-like tunnelling between branches, on forces from r²SCAN", "program": "The DFT code, phono3py 4.13 and FourPhonon 1.3, with our own scripts for the force constants", "known_error": "In our test of r²SCAN near 300 K on 7 crystals with such strongly damped phonons, it was typically a factor of 1.4 from the measured value, and mostly too low."}, "notes": ["The crystal is taken as perfectly ordered, and any mixing of its elements on one kind of site, as in a solid solution, would usually lower the conductivity, and greatly if their masses differ widely.", "The conductivity is a mean over directions, for the perfect lattice as it is at 0 K, whether or not that survives to this temperature.", "The force constants were fitted to the forces in 54 randomly displaced supercells, with Born charges found by perturbation theory with r²SCAN.", "The strongest bonds set the cubic forces' share, which says little of a loosely held atom.", "The carriers' medians are weighted by the heat that each mode carries, and that of the free path needn't be the product of the other two. These medians follow whichever modes still carry the heat, so more scattering can raise them.", "The carriers' speed along a direction is only its part that way, and the figures that name no direction are of the mean.", "Branches are counted from the lowest at each wavevector.", "The phonons' mesh has 180 wavevectors, and a listed mode's share of the heat is that of all its equivalent wavevectors together. The modes nearest Γ also stand for the longer waves that the mesh misses, so their shares, and those of the lowest frequencies, depend on the mesh. The four-phonon rates are sampled at random, so the lifetime and share of a mode that is scattered mostly that way can be far off.", "Tunnelling between branches is in the conductivity, and is left out of the shares of the heat and of the medians.", "The grains' walls are taken to scatter every phonon. The values by axis within one grain have the bulk crystal's tunnelling.", "An element's sites are numbered in the order in which the structure lists them.", "Wavevectors q are in the reciprocal axes of the conventional cell.", "The remaining notes are on the crystal's structure and ground state.", "The gap in r²SCAN is typically 20 to 30% too narrow, by our tests."], "caution": "Some of these results are doubtful; see the notes after them.", "structure": {"origin_choice": 2, "cell": {"a": 7.89, "b": 11.363, "c": 20.414}, "sites": [["Ba", "16g", 0.125, 0.125, 0.2938], ["Ba", "16g", 0.125, 0.125, 0.4749], ["Mg", "8a", 0.125, 0.125, 0.125], ["Si", "16e", 0.4671, 0.125, 0.125], ["N", "16f", 0.125, 0.5099, 0.125], ["N", "32h", 0.0855, 0.3705, 0.4431]], "relaxed_in": "r²SCAN", "starting_structure": "a calculated one from the Materials Project"}, "values": {"conductivity_W_per_m_K": 1.7, "conductivity_by_axis_W_per_m_K": {"a": 3.1, "b": 0.82, "c": 1.2}, "isotopically_pure_conductivity_W_per_m_K": 1.7, "conductivity_in_100_nm_grains_W_per_m_K": 1.6, "conductivity_by_axis_within_one_100_nm_grain_W_per_m_K": {"a": 3.0, "b": 0.78, "c": 0.99}, "frequency_below_which_heat_is_carried_in_100_nm_grains_cm-1": {"50%": 161, "90%": 371}, "percent_of_heat_by_the_lowest_three_branches_in_100_nm_grains": 28, "lattice_thermal_diffusivity_mm2_per_s": 0.78, "isochoric_heat_capacity_MJ_per_m3_K": 2.17, "heat_carriers": {"median_free_path_nm": 3.0, "median_speed_km_per_s": 2.7, "median_lifetime_ps": 1.2, "percent_of_heat_capacity_that_carries_half_the_heat": 3.9}, "heat_carriers_along_the_best_direction": {"median_speed_km_per_s": 3.9, "median_lifetime_ps": 0.47, "percent_of_heat_capacity_that_carries_half_the_heat": 2.6}, "heat_carriers_along_the_worst_direction": {"median_speed_km_per_s": 1.5, "median_lifetime_ps": 2.3, "percent_of_heat_capacity_that_carries_half_the_heat": 0.79}, "frequency_below_which_heat_is_carried_cm-1": {"50%": 119, "90%": 370}, "percent_of_heat_by_frequency_cm-1": {"0 to 50": 31, "50 to 100": 17, "100 to 150": 5, "150 to 200": 3, "200 to 250": 13, "250 to 300": 3, "300 to 350": 11, "350 to 400": 11, "400 to 450": 2, "450 to 500": 1, "over 500": 5}, "percent_of_heat_by_branch": {"1": 10, "2": 13, "3": 10, "4": 4, "5": 3, "6": 2, "7 to 78": 58}, "modes_that_carry_the_most_heat": [{"branch": 3, "at": "q = (0, 0, 1/3)", "equivalent_wavevectors": 2, "frequency_cm-1": 30, "speed_km_per_s": 5.5, "lifetime_ps": 16, "percent_of_heat": 3.9}, {"branch": 2, "at": "q = (1/5, 0, 1/3)", "equivalent_wavevectors": 4, "frequency_cm-1": 32, "speed_km_per_s": 3.8, "lifetime_ps": 6.9, "percent_of_heat": 2.4}, {"branch": 2, "at": "q = (0, 1/3, 1/3)", "equivalent_wavevectors": 4, "frequency_cm-1": 28, "speed_km_per_s": 2.9, "lifetime_ps": 7.0, "percent_of_heat": 1.7}, {"branch": 2, "at": "q = (0, 0, 1/3)", "equivalent_wavevectors": 2, "frequency_cm-1": 10, "speed_km_per_s": 1.9, "lifetime_ps": 54, "percent_of_heat": 1.5}, {"branch": 1, "at": "q = (1/5, 0, 1/3)", "equivalent_wavevectors": 4, "frequency_cm-1": 20, "speed_km_per_s": 2.1, "lifetime_ps": 14, "percent_of_heat": 1.5}, {"branch": 1, "at": "q = (1/5, 1/3, 1/3)", "equivalent_wavevectors": 8, "frequency_cm-1": 33, "speed_km_per_s": 2.6, "lifetime_ps": 4.6, "percent_of_heat": 1.4}, {"branch": 1, "at": "q = (1/5, 0, 0)", "equivalent_wavevectors": 2, "frequency_cm-1": 17, "speed_km_per_s": 2.0, "lifetime_ps": 18, "percent_of_heat": 1.1}, {"branch": 6, "at": "q = (0, 0, 2/3)", "equivalent_wavevectors": 2, "frequency_cm-1": 59, "speed_km_per_s": 5.3, "lifetime_ps": 4.8, "percent_of_heat": 1.1}], "heat_capacity_weighted_anharmonic_linewidth_percent_of_frequency": 5.3, "cubic_forces_at_classical_thermal_displacements_percent_of_harmonic": 21, "four_phonon_percent_of_heat_carrying_phonons_scattering": 19, "tunnelling_percent_of_conductivity": 25}, "ground_state": {"method": "r²SCAN", "program": "dft", "energy_above_hull_meV_per_atom": 0, "magnetic_order": "none"}, "notes_on_the_results": {"notes": ["The conductivity would be 19% higher without four-phonon scattering, and 1% higher in the relaxation-time approximation.", "Our own correction for the longest sound waves, which phono3py's mesh samples poorly, gives 5% of the conductivity.", "Tunnelling isn't calculated again for the mean values without four-phonon scattering, with one isotope of each element and in grains, but is held at 0.42 W/(m K).", "By the fitted force constants, the lowest optical mode at Γ is 43 cm⁻¹, moving the atoms mostly along a, with 99% of its kinetic energy on Ba (69% on Ba2 and 30% on Ba1); and the lowest mode of the waves that double the cell, at the zone-boundary point q = (0, 0, 1), is 27 cm⁻¹, with 78% of its kinetic energy on Ba (40% on Ba2 and 38% on Ba1) and 12% on N. Under 40 cm⁻¹ the fit can be off by tens of cm⁻¹, and can hide a weak instability.", "At 600 K its phonons are strongly damped. Heat then also shifts their frequencies, which is left out, and can change the value by a third or more.", "A separate calculation of its harmonic spectrum, by frozen waves, found no imaginary mode at its own wavevectors."]}, "run_times": {"this_property": ["Drawing of randomly displaced supercells: 2 s on 4 vCPUs (AMD EPYC).", "r²SCAN single point, 58 runs: from 12 s (78 atoms, 4 k-points) to 88 s (130 atoms, 12 k-points) on 16 vCPUs (AMD EPYC), summing to 29 min.", "r²SCAN DFPT permittivity and Born charges with their ground state (26 atoms, 45 k-points, further k-points of its own for the field's response): 27 s on 16 vCPUs (AMD EPYC).", "phono3py and FourPhonon, phonon Boltzmann transport with three-phonon scattering and randomly sampled four-phonon processes, after a fit of force constants to given forces (26 atoms, 180 three-phonon q-points): 5.0 min on 16 vCPUs (AMD EPYC).", "Together these used 9.1 vCPU-hours."]}}